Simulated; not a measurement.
{"formula": "Ti3MnRh4", "space_group": "P4/mmm", "property": "relaxed structure and formation energy", "method": {"name": "r²SCAN", "program": "dft", "known_error": "On magnetic metals in our tests, it missed measured formation enthalpies by 0.08 eV per atom and volumes by 2% on average. Its competing phases and elements may have used any of our builds. Put on one zero, their energies agreed within 0.13 meV per atom in nine of ten, but about one magnetic run in fifty ended in another state."}, "notes": ["A learned potential took the relaxation's first steps, and DFT finished it. No distortion of lower symmetry was looked for, except any that an order of spins or orbitals brings, so the crystal may be unstable against one.", "The hull is built from a list of measured and predicted phases of these elements, in the same method. Most of those were relaxed by a learned potential and then loosely by DFT, which in a few left the potential's cell as it was.", "In our tests the cohesive energies of 22 transition metals missed by 0.4 eV per atom on average, and a compound carries its elements' errors in proportion.", "The states at the Fermi level are averaged over about 0.1 eV.", "A label such as Ti1 counts that element's sites, in the structure's order.", "The formation energy is relative to ω-Ti (lower in r²SCAN than its usual form), antiferromagnetic δ-Mn (lower in r²SCAN than its usual form) and fcc Rh.", "Our list of phases has no other structure of this formula, so none was compared.", "r²SCAN can give a metal moments that are too large, or that the real one lacks, and can choose the wrong order."], "caution": "Some of these results are doubtful; see the notes after them.", "structure": {"cell": {"a": 4.214, "c": 6.558}, "sites": [["Ti", "1a", 0, 0, 0], ["Ti", "1b", 0, 0, 0.5], ["Ti", "1c", 0.5, 0.5, 0], ["Mn", "1d", 0.5, 0.5, 0.5], ["Rh", "4i", 0, 0.5, 0.2457]], "relaxed_in": "r²SCAN", "before_relaxation": {"source": "a calculated one from the Alexandria database", "space_group": "P4/mmm", "cell": {"a": 4.266, "c": 6.492}, "sites": [["Ti", "1a", 0, 0, 0], ["Ti", "1b", 0, 0, 0.5], ["Ti", "1c", 0.5, 0.5, 0], ["Mn", "1d", 0.5, 0.5, 0.5], ["Rh", "4i", 0, 0.5, 0.2462]]}}, "values": {"formation_energy_eV_per_atom": -0.761, "energy_above_hull_meV_per_atom": 24, "cohesive_energy_eV_per_atom": 5.64, "band_gap_eV": 0.0, "states_at_fermi_level_per_eV_per_atom": 0.71, "unenhanced_sommerfeld_coefficient_mJ_per_K2_per_mol_of_atoms": 1.66, "density_g_per_cm3": 8.7, "volume_Å3_per_atom": 14.56, "magnetic_order": "antiferromagnetic", "kind_of_order_is_decided_in_this_method": false, "net_moment_μB_per_formula_unit": 0.0, "dimensions_of_bonding": 3, "is_polar": false, "nearest_neighbours_Å": {"Ti–Rh": 2.65, "Mn–Rh": 2.69}, "neighbours": {"Ti1": "8 Rh at 2.65 Å and 6 Ti (4 at 2.98 and 2 at 3.28 Å)", "Ti2": "8 Rh at 2.69 Å, 4 Mn at 2.98 Å and 2 Ti at 3.28 Å", "Ti3": "8 Rh at 2.65 Å, 4 Ti at 2.98 Å and 2 Mn at 3.28 Å", "Mn": "8 Rh at 2.69 Å and 6 Ti (4 at 2.98 and 2 at 3.28 Å)", "Rh": "6 Ti (4 at 2.65 and 2 at 2.69 Å), 2 Mn at 2.69 Å and 4 Rh at 2.98 Å"}, "lowest_mixture_of_other_formulas": [{"formula": "TiRh", "space_group": "Cmcm", "share_of_atoms": 0.5, "formation_energy_eV_per_atom": -0.814, "structure_is_by_analogy": true}, {"formula": "TiMnRh2", "space_group": "Fm-3m", "share_of_atoms": 0.5, "formation_energy_eV_per_atom": -0.756, "structure_is_from": "the Materials Project"}], "energy_above_that_mixture_meV_per_atom": 24}, "notes_on_the_results": {"notes": ["The magnetic order is undecided, since the lowest states are too close to rank with confidence."]}, "run_times": {"relaxation_and_ground_state": ["The learned potential PET-OMat, first guess at the structure, which DFT may not use (8 atoms): 7 s on 4 vCPUs (AMD EPYC).", "r²SCAN single point (8 atoms, 72 k-points, spin-polarised): 43 s on 4 vCPUs (Intel Xeon).", "r²SCAN relaxation, 5 runs (spin-polarised): from 16 s (8 atoms, 384 k-points, 7 steps) to 40 s (16 atoms, 243 k-points, 6 steps) on 16 vCPUs, summing to 2.4 min.", "r²SCAN single point, 9 runs (spin-polarised): from 13 s (8 atoms, 294 k-points, light settings) to 55 s (8 atoms, 784 k-points) on 4 vCPUs (Intel Xeon), summing to 4.4 min.", "r²SCAN single point, 4 runs (spin-polarised): from 17 s (16 atoms, 150 k-points, light settings) to 28 s (16 atoms, 392 k-points) on 16 vCPUs, summing to 85 s.", "r²SCAN single point with band energies (16 atoms, 392 k-points, bands at 111 k-points, spin-polarised): 48 s on 16 vCPUs (Intel Xeon).", "Together these used 94 vCPU-minutes."]}}